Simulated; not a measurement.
{"formula": "Rb2Si2S5", "space_group": "C2/c", "property": "lattice thermal conductivity", "of": {"temperature_K": 600}, "method": {"name": "the phonons' Boltzmann equation with three-phonon, four-phonon and isotope scattering, and wave-like tunnelling between branches, on forces from r²SCAN+rVV10", "program": "The DFT code, phono3py 4.13 and FourPhonon 1.3, with our own scripts for the force constants", "known_error": "In our tests near 300 K, some in PBEsol, crystals that were too anharmonic for this method or had imaginary modes came out at 0.3 to 4 times the measured value."}, "notes": ["The crystal is taken as perfectly ordered, and any mixing of its elements on one kind of site, as in a solid solution, would usually lower the conductivity, and greatly if their masses differ widely.", "An element's sites are numbered in the order in which the structure lists them.", "Wavevectors q are in the reciprocal axes of the conventional cell.", "The remaining notes are on the crystal's structure and ground state.", "The gap in r²SCAN+rVV10 is typically 20 to 30% too narrow, by our tests."], "caution": "Some of these results are doubtful; see the notes after them.", "values": {"conductivity_W_per_m_K": null}, "structure": {"cell": {"a": 15.058, "b": 15.126, "c": 9.01, "beta": 106.72}, "sites": [["Rb", "8f", 0.1345, 0.071, 0.1381], ["Rb", "8f", 0.1547, 0.3635, 0.3743], ["Si", "8f", 0.0646, 0.2054, 0.6181], ["Si", "8f", 0.1057, 0.3718, 0.9005], ["S", "4e", 0, 0.5464, 0.25], ["S", "4e", 0, 0.8797, 0.25], ["S", "8f", 0.0423, 0.2856, 0.0324], ["S", "8f", 0.117, 0.1298, 0.4764], ["S", "8f", 0.1699, 0.2876, 0.7649], ["S", "8f", 0.2046, 0.4454, 0.0505]], "relaxed_in": "r²SCAN+rVV10", "starting_structure": "a calculated one from the Materials Cloud three-dimensional crystals database, as copied in the data set Massive Atomic Diversity"}, "ground_state": {"method": "r²SCAN+rVV10", "program": "dft", "energy_above_hull_meV_per_atom": 0, "magnetic_order": "none"}, "notes_on_the_results": {"notes": ["The conductivity isn't settled, since at 600 K the calculated widths of its phonons are on average 8.4% of their frequencies, and we trust this perturbation theory only up to 8%. Without four-phonon scattering, whose calculated rates are unsure once they are so high, the mean width would be 4.8%. The fitted force constants give no imaginary phonon.", "The solution itself came to 0.34 W/(m K), as a mean over directions. That and the figures below may be far off, and count as no values. In our tests, crystals that were too anharmonic mostly came out at 0.4 to 0.9 times their measured conductivities, but CuI at 4 times. The force constants were fitted to the forces in 70 randomly displaced supercells, with Born charges found by perturbation theory with r²SCAN.", "By direction, the solution came to 0.36 W/(m K) along a, 0.34 along b and 0.33 along c, and its principal values are 0.29, 0.34 and 0.38. The lowest lies 27° from the normal to a and b.", "The heat capacity is 1.46 MJ/(m³ K). In displacements as large as classical thermal motion's, the cubic forces are 25% of the harmonic ones. The strongest bonds set that figure, which says little of a loosely held atom. Over all the modes, most of which carry little heat, the phonons' widths are on average 8.4% of their frequencies, and would be 4.8% without four-phonon scattering. Four-phonon collisions make 29% of the scattering of those that carry the heat.", "Half of the heat is carried by phonons below 24 cm⁻¹, and nine tenths below 74, in a spectrum that reaches 644 and whose widest gap runs from 266 to 365. Half is carried by free paths of over 6.1 nm, in modes that hold 0.38% of the heat capacity. Half is carried by phonons that are faster than 1.6 km/s, and half by those that live longer than 3.5 ps. These medians follow whichever modes still carry the heat, so more scattering can raise them.", "By frequency, in steps of 20 cm⁻¹ from zero, the shares of the heat are 38, 38, 10, 6, 3 and 0%, with 5% above 120. By branch, counted from the lowest at each wavevector, the first 6 carry 22, 24, 24, 3, 3 and 1%, and the other 102 together 22%.", "These are the 8 modes with the largest shares of the heat on this mesh of 126 wavevectors, each with its number of equivalent wavevectors, its frequency, speed and lifetime, and their joint share: branch 3 at q = (0, 1/3, 0), ×2, 25 cm⁻¹, 3.1 km/s, 5.3 ps, 5.4%; branch 3 at q = (0, 0, 1/7), ×2, 19 cm⁻¹, 3.4 km/s, 6.0 ps, 4.8%; branch 3 at q = (1/3, 0, 0), ×2, 24 cm⁻¹, 3.2 km/s, 4.0 ps, 4.2%; branch 3 at q = (0, 1/3, 1/7), ×4, 29 cm⁻¹, 2.6 km/s, 3.5 ps, 4.1%; branch 2 at q = (1/3, 0, −1/7), ×2, 15 cm⁻¹, 1.9 km/s, 10 ps, 3.6%; branch 1 at q = (0, 1/3, 0), ×2, 12 cm⁻¹, 1.6 km/s, 10 ps, 2.8%; branch 2 at q = (1/3, 0, 0), ×2, 16 cm⁻¹, 2.0 km/s, 6.2 ps, 2.6%; branch 2 at q = (1/3, 1/3, 0), ×4, 20 cm⁻¹, 1.7 km/s, 4.9 ps, 2.5%. The modes nearest Γ also stand for the longer waves that the mesh misses, so their shares, and those of the lowest frequencies, depend on the mesh. The four-phonon rates are sampled at random, so the lifetime and share of a mode that is scattered mostly that way can be far off.", "It would be 19% higher without four-phonon scattering, the same with one isotope of each element, and the same by relaxation times. Tunnelling between modes gives 63% of it, or 0.21 W/(m K), which is left out of the shares of the heat above. Our own correction for the longest sound waves, which phono3py's mesh samples poorly, gives 8% of the conductivity. In grains of 100 nm, whose walls scatter every phonon, it is 0.33 W/(m K), or 97% as much. That includes 0.21 W/(m K) of tunnelling, which was calculated again with the walls' scattering added to the modes' widths. Of the heat in those grains, tunnelling aside, half is carried below 25 cm⁻¹ and nine tenths below 78, and the lowest three branches carry 68%. With tunnelling, the conductivity within such a grain is 0.35 W/(m K) along a, 0.33 along b and 0.32 along c. Tunnelling isn't calculated again for the mean values without four-phonon scattering and with one isotope of each element, but is held at 0.21 W/(m K).", "By the fitted force constants, the lowest optical mode at Γ is 35 cm⁻¹, with 64% of its kinetic energy on Rb (36% on Rb1 and 28% on Rb2) and 31% on S (11% on S4); and the lowest mode of the waves that double the cell, at q = (1/2, 1/2, 0), is 23 cm⁻¹, with 48% of its kinetic energy on Rb (26% on Rb1 and 22% on Rb2), 39% on S (11% on S4) and 13% on Si. Under 40 cm⁻¹ the fit can be off by tens of cm⁻¹, and can hide a weak instability. A mode can be low because its atoms are heavy, so these shares needn't show which atom is held most loosely.", "At 600 K its phonons are strongly damped. Heat then also shifts their frequencies, which is left out, and can change the value by a third or more.", "A separate calculation of its harmonic spectrum, by frozen waves, found no imaginary mode at its own wavevectors."]}, "run_times": {"this_property": ["Drawing of randomly displaced supercells: 5 s on 4 vCPUs (AMD EPYC).", "r²SCAN+rVV10 single point, 74 runs: from 12 s (108 atoms, 4 k-points) to 4.5 min (180 atoms, 2×2×2 k-mesh) on 16 vCPUs, summing to 50 min.", "r²SCAN DFPT permittivity and Born charges with their ground state (36 atoms, 12 k-points, further k-points of its own for the field's response): 79 s on 16 vCPUs (Intel Xeon).", "phono3py and FourPhonon, phonon Boltzmann transport with three-phonon scattering and randomly sampled four-phonon processes, after a fit of force constants to given forces (36 atoms, 126 three-phonon q-points): 15 min on 16 vCPUs (AMD EPYC).", "Together these used 18 vCPU-hours."]}}